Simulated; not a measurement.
{"formula": "LaCuMg2Se4", "space_group": "Cmcm", "property": "band gap under pressure", "method": {"name": "r²SCAN, from cells of slightly less and more volume with the shape and atoms relaxed, at 0 K", "program": "dft", "known_error": "In our tests of r²SCAN on nine mostly stiff crystals without moments, the gap's dE/d ln V was on average 1.0 eV from the measured one and its dE/dP 7 meV per GPa, though a soft crystal's error per GPa can be many times that."}, "notes": ["The remaining notes are on the crystal's structure and ground state.", "r²SCAN puts Cu's and Ag's filled d levels too high, so such a compound's gap is typically 0.6 to 1.1 eV too narrow, and can close."], "caution": "Some of these results are doubtful; see the notes after them.", "values": {"gap_slope_with_pressure_meV_per_GPa": -8.3, "gap_slope_with_log_volume_eV": 0.56, "least_direct_gap_slope_with_log_volume_eV": -0.06, "hydrostatic_bulk_modulus_GPa": 66.7}, "structure": {"cell": {"a": 4.01, "b": 13.065, "c": 13.51}, "sites": [["La", "4c", 0, 0.1211, 0.25], ["Cu", "4c", 0, 0.8487, 0.25], ["Mg", "8f", 0, 0.3742, 0.0583], ["Se", "4a", 0, 0, 0], ["Se", "4c", 0, 0.4494, 0.25], ["Se", "8f", 0, 0.2722, 0.6137]], "relaxed_in": "r²SCAN", "starting_structure": "a calculated one from the Alexandria database"}, "ground_state": {"method": "r²SCAN", "program": "dft", "energy_above_hull_meV_per_atom": 48, "band_gap_eV": 1.31, "magnetic_order": "none"}, "notes_on_the_results": {"notes": ["With 2% less and more volume (steps of 0.02 in ln V), and the shape and atoms relaxed, the pressure changes by +1.39 and −1.28 GPa, which is a bulk modulus of 66.7 GPa. Each 1% of volume changes a by 0.26%, b by 0.33% and c by 0.41%.", "The r²SCAN gap changes by −12 meV when squeezed and by +10 meV when stretched, so dE/d ln V is 0.56 eV and dE/dP is −8.3 meV per GPa.", "The least direct gap changes by 0 meV when squeezed and by −2 meV when stretched, so its dE/d ln V is −0.06 eV and its dE/dP is 0.9 meV per GPa. The two sides differ, so that slope is rough.", "A slope of under 1 eV in the volume is within the method's error, so even its sign is unsure."]}, "run_times": {"this_property": ["r²SCAN relaxation in a fixed cell, 6 runs (16 atoms, 108 k-points): from 16 s (2 steps) to 26 s (1 step) on 16 vCPUs, summing to 2.1 min.", "r²SCAN single point with band energies, 3 runs (16 atoms, 24 k-points, bands at 32 k-points): 30 to 32 s each on 4 vCPUs (Intel Xeon), summing to 93 s.", "Together these used 40 vCPU-minutes."]}}